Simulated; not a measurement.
{"formula": "HgZnS2", "space_group": "Cm", "property": "point defect", "of": {"defect": "Li on Zn's site", "site": ["Zn", "2a", 0.7483, 0, 0.2392]}, "method": {"name": "HSE06 supercell at one k-point, with the atoms held where r²SCAN left them after a search in PBEsol, and corrected for its size", "program": "VASP 6.6.1, with our DFT code for the band gap and the permittivities, and pydefect 0.10.1 for the correction"}, "notes": ["Charges from +1 to −1 were calculated, in a supercell of 48 atoms whose images lie 10.6 Å apart. There, at one mean-value k-point, away from Γ, VASP relaxed eleven defect structures with PBEsol, and then, with r²SCAN, the best at each charge that the defect held. A relaxation stops, often at its first step in the second functional, once it is predicted to gain under 4 meV more in the first or 8 meV in the second, and that gain is counted. One that runs out of steps may have up to 50 meV left. The size correction (after Kumagai and Oba) uses a static permittivity of 12.5 to 16.0 by axis. Of two sites it is on the one that is lowest at a charge of −1, by 0.00 eV in PBEsol. Its other charges were started only there, and on another site its levels may differ.", "This Li has no valence electron left to give once the defect's charge is −1, so at +1 the further holes are on the host's atoms. Only the nearest neighbours are listed, so longer bonds may be left out."], "caution": "The crystal's structure or ground state is in some doubt; see the notes after the results.", "structure": {"cell": {"a": 13.21, "b": 3.96, "c": 6.98, "beta": 99.4}, "sites": [["Hg", "2a", 0, 0, 0], ["Hg", "2a", 0.2428, 0, 0.7271], ["Zn", "2a", 0.4916, 0, 0.4785], ["Zn", "2a", 0.7483, 0, 0.2392], ["S", "2a", 0.1968, 0, 0.0686], ["S", "2a", 0.4386, 0, 0.7799], ["S", "2a", 0.6703, 0, 0.5165], ["S", "2a", 0.9279, 0, 0.317]], "relaxed_in": "r²SCAN", "starting_structure": "a calculated one from the Alexandria database"}, "values": {"host_band_gap_eV": 1.52, "stable_charges": [1, -1], "transition_levels": [{"charges": "+1/-1", "above_valence_band_eV": 0.22, "below_conduction_band_eV": 1.3}]}, "ground_state": {"method": "r²SCAN", "program": "our DFT code", "energy_above_hull_meV_per_atom": 29, "magnetic_order": "none"}, "notes_on_the_results": {"notes": ["VASP then ran HSE06 on two of the defect's structures and on the perfect cell, with the atoms held. Those are the states that were stable in r²SCAN or might become so, and the hybrid hasn't tested any other charge. The valence-band top is the perfect cell's highest level, moved by r²SCAN's step from its k-point to the true top, and the gap of 1.5 eV is HSE06's by our DFT code. These values leave out spin–orbit coupling, which hardly changes the ground state's gap.", "As the Fermi level rises through the gap, the defect's charge goes from +1 to −1. (+1/−1) lies 0.22 eV above the valence-band top and 1.30 eV below the conduction-band bottom. It takes more than one electron at once (negative U), and there the charge 0 lies 0.20 eV higher by a hydrogen-like estimate.", "Counting from the valence-band top, the study from r²SCAN's energies, in the same gap, has (+1/−1) at 0.12 eV.", "At a charge of −1, it has 4 S at 2.39 Å, where Zn had 4 S at 2.35 Å. At a charge of +1, it has 4 S at 2.28 to 2.40 Å, where Zn had 4 S at 2.35 Å, and lies 0.5 Å off the site, and 2 S atoms have moved 0.8 to 0.9 Å off their sites, and two S have formed a bond of 2.11 Å.", "The remaining notes are on the crystal's structure and ground state.", "Without spin–orbit coupling, a narrow gap in r²SCAN of a compound of Sb, Te, Hg or Tl can be too wide as well as too narrow."], "on_the_method": {"known_error": "Only two deep acceptors' levels were checked, which were 0.06 and 0.13 eV deeper than measured."}}, "run_times": {"this_property": ["Our DFT code, r²SCAN single point (8 atoms, 60 k-points): 12 s on 4 vCPUs (Intel Xeon).", "Our DFT code, HSE06 single point (8 atoms, 80 k-points): 56 s on 16 vCPUs (Intel Xeon).", "Our DFT code, r²SCAN single point with band energies (8 atoms, 135 k-points, bands at 4 k-points): 21 s on 4 vCPUs (Intel Xeon).", "Our DFT code, r²SCAN DFPT Γ-point phonons, permittivity and Born charges with their ground state (8 atoms, 128 k-points, further k-points of its own for the field's response): 67 s on 16 vCPUs (AMD EPYC).", "pydefect, finite-size charge corrections, 12 runs: 2 to 3 s each on 4 vCPUs, summing to 29 s.", "Its runs, timed or not, include those on the perfect crystal, and the semilocal search for the defect's structures."]}}